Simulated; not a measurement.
{"formula": "V2O3", "space_group": "C2/c", "property": "orbital make-up of the electronic states", "method": {"name": "r²SCAN+U (U = 1 eV on V), with Löwdin's projections of the states", "program": "our DFT code", "known_error": "In our tests on eleven compounds of Cr to Ni, VASP's U, which acts on other orbitals than our DFT code's, gave the d states 1 to 9 points more of the valence edge, in one made the lowest empty state another band's, and moved the d states' centre up by up to 0.4 eV and the anion's p down by up to 0.6 in the five where those were compared, while another choice of orbitals often changes a share by 10 to 60% of itself."}, "notes": ["Our DFT code projects the states on free atoms' orbitals, made orthogonal by Löwdin's method, and our own script averages over energy, so counts and shares are approximate.", "A shell's centre is the mean energy of the middle 80% of its filled states, over all its element's atoms, and its marks are the means around their 10% and 90% points. Its count includes its share of the bonds, so a formally empty shell has one too.", "What a shell has below the lowest energy that is counted, as in the 2s bands of N, O and F, is left out, so its count can be short.", "Energies are from the valence-band top, and states are counted down to −12 eV. A shell may have gaps between its marks, so its centre is a mean and needn't be a level. Weight in a distant band can pull a mark far out, and the centre too.", "The U lowers the filled states of the shell that it acts on and raises the empty ones, so these figures depend on its size.", "The shares of the highest filled and the lowest empty state are means over any states that are degenerate with them. Those within 0.3 eV can differ, since a flatter band nearby can outweigh that state.", "The rest of the states lies in shells that aren't named, such as most elements' outer s, or in no orbital, as between the atoms. Most metals' empty p shells aren't projected on, so their neighbours' counts and shares take in part of that weight.", "The remaining notes are on the crystal's structure and ground state.", "In our tests on oxides, the gap in r²SCAN with a U missed measured ones by 0.5 eV on average, and was about as often too wide as too narrow.", "r²SCAN+U can choose the wrong magnetic order, or give one to a crystal that really has none.", "With a U, an order of the d orbitals can distort a crystal far more than it really does."], "caution": "The crystal's structure or ground state is in some doubt; see the notes after the results.", "values": {"filled_shells": {"V 3d": {"electrons_per_atom": 3.1, "centre_eV": -2.47, "lower_mark_eV": -6.1, "upper_mark_eV": -0.2}, "O 2p": {"electrons_per_atom": 5.0, "centre_eV": -4.62, "lower_mark_eV": -6.4, "upper_mark_eV": -2.7}}, "shares_within_0.3_eV_of_the_valence_band_top_percent": {"V 3d": 78, "O 2p": 20, "the rest": 2}, "shares_within_0.3_eV_of_the_conduction_band_bottom_percent": {"V 3d": 85, "O 2p": 13, "the rest": 2}, "shares_of_the_highest_filled_state_percent": {"V 3d": 72, "O 2p": 26, "the rest": 2}, "shares_of_the_lowest_empty_state_percent": {"V 3d": 85, "O 2p": 13, "the rest": 2}}, "structure": {"cell": {"a": 8.631, "b": 5.074, "c": 5.545, "beta": 123.34}, "sites": [["V", "8f", 0.0955, 0.2469, 0.0482], ["O", "4e", 0, 0.0696, 0.25], ["O", "8f", 0.1527, 0.4, 0.7579]], "relaxed_in": "r²SCAN+U (U = 1 eV on V)", "starting_structure": "a measured one from the Crystallography Open Database"}, "ground_state": {"method": "r²SCAN+U", "program": "our DFT code", "energy_above_hull_meV_per_atom": 0, "magnetic_order": "antiferromagnetic", "kind_of_order_is_decided_in_this_method": false}, "notes_on_the_results": {"notes": ["The remaining notes are on the crystal's structure and ground state.", "The crystal's relaxation began in space group R-3c with 10 atoms in the primitive cell, and didn't keep that symmetry.", "The magnetic order is undecided, since the states that were compared may fill their orbitals differently.", "Against the structure on which the magnetic orders were first compared, the lowest one's relaxation strains the crystal by up to 2.5% and shifts atoms by up to 0.07 Å.", "The electrons with a U may settle in several states, and this is the lowest that a search found in this cell."]}, "run_times": {"this_property": ["Our DFT code, r²SCAN+U single point with density of states (20 atoms, 144 k-points, 880-point k-mesh for the density of states, spin-polarised): 54 s on 16 vCPUs (AMD EPYC)."]}}